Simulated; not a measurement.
{"formula": "Sr4Ta3VO12", "space_group": "Im-3m", "property": "optical response and colour of a metal", "method": {"name": "r²SCAN+U (U = 1 eV on V)", "program": "dft", "known_error": "In our tests on 21 metals, its reflectance near 633 nm missed the measured one by 4 percentage points in the median, but by 19 to 28 in copper, TiN and AuAl₂, and in an earlier test by 38 in VN."}, "notes": ["The spectrum is that of independent particles, without local fields or spin–orbit coupling. The free electrons' damping isn't calculated, but taken as 0.1 eV. The transitions between bands are smeared by 0.1 eV, and their lifetimes, which would smooth peaks and dips, are left out.", "A reflectance is a flat surface's at normal incidence, and the colour is that of its mirror reflection in daylight. They and ε are means over polarisations. The film is free-standing and has that mean ε, and the sunlight is AM1.5G. The sphere is far smaller than the wavelength, and a value for a range is a mean over photon energy. The dip is the lowest clear local minimum from 390 to 750 nm, and its place is only rough.", "These are the figures of the magnetic order that is given, and can change much with that order. The plasma energy and colour can be far off if the moments are false.", "The lowest plasmon is taken as the first energy at which ε₁ rises through zero with an ε₂ under 2, or under 5 if that zero is sharp. The strongest peak of energy loss can lie far higher.", "The remaining notes are on the crystal's structure and ground state.", "r²SCAN+U can choose the wrong magnetic order, or give one to a crystal that really has none."], "caution": "The crystal's structure or ground state is in some doubt; see the notes after the results.", "structure": {"cell": {"a": 8.031}, "sites": [["Sr", "8c", 0.25, 0.25, 0.25], ["Ta", "6b", 0, 0.5, 0.5], ["V", "2a", 0, 0, 0], ["O", "12d", 0.25, 0, 0.5], ["O", "12e", 0.2564, 0, 0]], "relaxed_in": "r²SCAN+U (U = 1 eV on V)", "starting_structure": "a calculated one from the Alexandria database"}, "values": {"unscreened_plasma_energy_of_free_electrons_eV": 2.27, "lowest_plasmon_eV": 0.82, "interband_onset_eV": null, "width_of_clear_window_above_plasmon_eV": 0.42, "reflectance_percent": {"450 nm": 4, "550 nm": 10, "633 nm": 36, "650 nm": 51}, "permittivity_at_633_nm": {"ε1": -0.82, "ε2": 1.3}, "dip_in_reflectance": {"wavelength_nm": 470, "reflectance_percent": 3}, "interband_ε2": {"0.5 eV": 0.55, "0.75 eV": 0.05, "1 eV": 0.0, "1.25 eV": 1.5, "1.5 eV": 21, "2 eV": 1.2, "3 eV": 0.38, "5 eV": 1.2}, "plasmonic_quality_−ε1/ε2_at_633_nm": 0.62, "colour_CIELAB": {"L*": 40, "a*": 22, "b*": 27, "C*": 35}, "sunlight_absorbed_by_an_opaque_piece_percent": 69, "daylight_through_a_10_nm_film_percent": 84, "absorption_of_a_small_sphere_in_water_um2_per_um3": {"400 to 700 nm": 19, "700 to 1350 nm": 6.6}, "mean_interband_ε2_from_800_to_2500_nm": 3.8}, "ground_state": {"method": "r²SCAN+U", "program": "dft", "energy_above_hull_meV_per_atom": 35, "magnetic_order": "ferromagnetic"}, "notes_on_the_results": {"notes": ["With the transitions between bands, the lowest plasmon lies at 0.82 eV, where the mean ε₁ rises through zero and ε₂, with the free electrons' part, is 0.95.", "Up to 8 eV, the mean ε₂ of the transitions between bands has local peaks of 22 at 1.5 eV, 1.8 at 2.3 eV and 6.5 at 6.4 eV. It is already over 1 at 0.3 eV, the lowest energy that is looked at, so no onset is given. But it falls under 1 higher up. Counting only energies below 5 eV, it stays there longest from 2.53 eV, and that stretch ends at 4.94 eV. It stays under 1 from the plasmon up to 1.23 eV, which is a clear window of 0.42 eV.", "Between 0.5 and 5 eV, a small sphere of it in water absorbs with its most prominent peak at 1.85 eV, where its cross-section for each volume is 94 μm² per μm³ and ε is −3.0 + 1.9i. The sphere's plasmon needs ε₁ near −3.5 and a small ε₂.", "The remaining notes are on the crystal's structure and ground state.", "The crystal comes out as a metal with its U, which suits insulators: a U favours moments, and an order of charges or orbitals that would open a gap can be missed."]}, "run_times": {"this_property": ["r²SCAN+U single point with independent-particle optics (20 atoms, 7×7×7 k-mesh, 205 bands, k·p interpolation between the k-points, spin-polarised): 94 s on 16 vCPUs (AMD EPYC)."]}}